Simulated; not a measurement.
{"formula": "YbOs2", "space_group": "P6_3/mmc", "property": "altermagnetism and spin splitting", "method": {"name": "r²SCAN", "program": "dft", "known_error": "Its classing of a given order agreed with a second analysis for all 137 antiferromagnets in our tests, so it is as sure as the calculated order and structure."}, "notes": ["In the calculated order, spins are parallel out to 3.22 Å, and opposed in 2/3 of the Yb–Yb pairs at 3.25 Å. The real crystal's pattern can be another.", "The values leave out spin–orbit coupling.", "The remaining notes are on the crystal's structure and ground state.", "r²SCAN binds trivalent Yb too weakly, by about 0.6 eV for each Yb atom beyond its usual error, and divalent YbCl₂ by 0.4, in our tests against measurement. It also puts Yb's filled 4f levels too high, which narrows the gap of a compound of divalent Yb or closes it."], "caution": "The crystal's structure or ground state is in some doubt; see the notes after the results.", "structure": {"cell": {"a": 5.257, "c": 8.747}, "sites": [["Yb", "4f", "1/3", "2/3", 0.0661], ["Os", "2a", 0, 0, 0], ["Os", "6h", 0.8277, 0.6554, 0.25]], "relaxed_in": "r²SCAN", "starting_structure": "a calculated one from the Materials Project"}, "values": {"is_altermagnet": false, "largest_spin_moment_within_a_sphere_μB": 0.37}, "ground_state": {"method": "r²SCAN", "program": "dft", "energy_above_hull_meV_per_atom": 0, "magnetic_order": "antiferromagnetic", "kind_of_order_is_decided_in_this_method": false}, "notes_on_the_results": {"notes": ["It isn't an altermagnet, since a translation takes one spin's atoms to the other's, which makes the two spins' bands the same at every k-point. None of the orders that were searched is one.", "The remaining notes are on the crystal's structure and ground state.", "The magnetic order is undecided, since the lowest states are too close to rank with confidence. DFT often gives a metal weak moments that the real one lacks, so this one's may not be real.", "Spin–orbit coupling takes the ground state's density of states at the Fermi level from 1.44 to 2.04 per eV per atom. So large a change may come from a sharp peak, and is then unreliable.", "Spin–orbit coupling takes the ground state's largest spin moment from 0.38 to 0.07 μB."]}}